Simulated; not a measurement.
{"formula": "CsHgPuSe3", "space_group": "Cmcm", "property": "Bader charges", "method": {"name": "r²SCAN+rVV10, with Bader's analysis of the density", "program": "our DFT code", "known_error": "In our tests on over 100 crystals, our DFT code's and VASP's mean charges of an element differed by 0.01 e in the median, and by about 0.3 e at most, in perchlorates, where our DFT code's match a calculation with all the electrons."}, "notes": ["A Bader charge is not an oxidation state: in a salt it's usually smaller, and in an alloy it also counts how the atoms share the space.", "Our own script averages the atoms' charges, and gives any maximum of the density on a bond between two like atoms of a non-metal or metalloid to those atoms.", "The values leave out spin–orbit coupling.", "The remaining notes are on the crystal's structure and ground state.", "A partly filled 5f shell has several states in r²SCAN, and a calculation can end in one that is up to 0.1 eV per atom above the lowest, with another gap and another ranking of the magnetic orders.", "r²SCAN puts the filled 5f levels of plutonium too high and the empty ones too low, so the real gap may be much wider than r²SCAN's.", "r²SCAN+rVV10 can choose the wrong magnetic order, or give one to a crystal that really has none."], "caution": "The crystal's structure or ground state is in some doubt; see the notes after the results.", "values": {"mean_charges_e": {"Cs": 0.81, "Hg": 0.23, "Pu": 1.73, "Se": -0.92}, "mean_basin_volumes_Å3": {"Cs": 37.7, "Hg": 24.3, "Pu": 21.4, "Se": 35.6}}, "structure": {"cell": {"a": 4.316, "b": 15.777, "c": 11.178}, "sites": [["Cs", "4c", 0, 0.2563, 0.25], ["Hg", "4c", 0, 0.547, 0.25], ["Pu", "4a", 0, 0, 0], ["Se", "4c", 0, 0.9382, 0.25], ["Se", "8f", 0, 0.3761, 0.5444]], "relaxed_in": "r²SCAN+rVV10", "starting_structure": "a calculated one, made by putting other elements into a structure from the Materials Project or the Crystallography Open Database and relaxing it with the learned potential PET-OMat"}, "ground_state": {"method": "r²SCAN+rVV10", "program": "our DFT code", "energy_above_hull_meV_per_atom": 0, "magnetic_order": "ferromagnetic", "kind_of_order_is_decided_in_this_method": false}, "notes_on_the_results": {"notes": ["The remaining notes are on the crystal's structure and ground state.", "The ground state's moments on plutonium are the spins alone, without the orbital moments that spin–orbit coupling brings. The real moments on plutonium, and their order, may be quite different, or they may vanish.", "The magnetic order is undecided, since the lowest states are too close to rank with confidence."]}, "run_times": {"this_property": ["Our DFT code, r²SCAN+rVV10 single point with Bader charges (12 atoms, 120 k-points, spin-polarised): 70 s on 16 vCPUs (Intel Xeon)."]}}